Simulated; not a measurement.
{"material": "amorphous SiO₂/largely crystalline HfO₂ with an oxide layer of 75% Ag and 25% Be", "family": "dipole layers between amorphous silica and largely crystalline hafnia", "design": {"dopant": "Be", "codopant": "Ag", "share": 75}, "added_cations_1e14_per_cm2": {"Ag": 5.44, "Be": 1.81}, "method": "Learned potentials made this structure. NEP89 quenched the two films, and PET-MAD relaxed them, and then, with every mass set to 25 u, melted the middle of the stack at 5000 K, held it at 3200 K for 4.5 ps, cooled it to 1400 K in 9 ps and then to 100 K, and relaxed it. r²SCAN at 500 eV (PAW, Γ point, dipole correction) then relaxed it for up to 12 steps, towards 0.12 eV/Å. Atoms tagged 0 stayed where the potentials put them, and those tagged 2 moved as one body. The undoped stacks' and crystalline oxides' values were calculated beforehand in the DFT code, with the same PAW files. A threshold shift is the vacuum step of a blank, which is the same stack with a layer of HfO₂, less this stack's.", "check_against_measurements": "This method missed its check: for six elements, differences between mean shifts were 0.32 V off, where 0.25 was allowed and predicting no change gives 0.44. That supports a large change's direction, and not its size. The other quantities are unchecked. No measured shift was compared for Ag. No measured shift was compared for Be.", "limits": "There is no silicon channel, gate metal or fixed charge, and the layer was put at the interface by hand. The potentials have no explicit long-range electrostatics. PET-MAD's energies favour large dipoles more than r²SCAN's do, so it probably exaggerates differences between layers. The slab's free faces can set its gap. The melt's height is fixed by an assumed volume for each oxide, which the added thickness mostly repeats.", "note": "This is one small glass. Its step scatters from glass to glass by 0.6 to 1.2 V, depending on the layer, so only the mean of many is a prediction. A state's shares are as the DFT code divides it among the atoms, and another division would give other shares.", "zero_of_the_shifts": "The blank only adds HfO₂ to HfO₂, which should shift nothing, yet its vacuum step lies 0.26 ± 0.05 V from that of the stack with no layer, for an unknown cause. So the zero of these shifts is unsure by about that much, and those from the blank were mostly more negative than the measured ones.", "threshold_shift_of_all_cells_V": {"mean": -0.872, "standard_error": 0.078, "cells": 122, "mean_from_the_stack_with_no_layer": -0.612}, "r2SCAN": {"vacuum_step_hafnia_less_silica_eV": -0.51, "slab_gap_eV": 1.709, "highest_filled_state_shares": {"O": 0.45, "Si": 0.01, "Hf": 0.02, "Ag": 0.53, "Be": 0.0}, "lowest_empty_state_shares": {"O": 0.38, "Si": 0.03, "Hf": 0.02, "Ag": 0.56, "Be": 0.01}, "threshold_shift_V": -0.99, "largest_force_left_eV_per_angstrom": 0.108, "dopants": {"Ag": {"effective_coordination_number": 3.85, "oxygen_bond_angstrom": 2.365, "share_of_its_oxygens_on_Si": 0.58, "share_of_its_oxygens_on_Hf": 0.68}, "Be": {"effective_coordination_number": 2.83, "oxygen_bond_angstrom": 1.531, "share_of_its_oxygens_on_Si": 0.83, "share_of_its_oxygens_on_Hf": 0.33}}, "Si_O_Si_bridges": 42, "oxygens_on_one_Si": 13, "O_O_bonds": 0}, "structure_from_the_learned_potentials": {"cell_angstrom": [10.5, 10.5, 28.0], "elements": "O Si O O O O Si O O O Si O O O Si O O Si O Si O Si O O O Si O Si Si O Si Si O O O O Si O O O O O Si O O O O O Si Si Si Si O O O O O O O O Si O O Si Si Si O O Si O Si O O Hf O Hf Hf Hf Hf O Hf O Hf Hf O O Hf O Hf O Hf O Hf O O Hf O O O Hf O Hf O O O O O O O O O O Hf O O O O O O O O O O O Hf Hf Hf O Hf O O Hf O O O O Hf O Hf O Hf O O O Ag Ag Ag O O Be Ag Ag O Ag O O Be", "tags": "0101000010011010010001010111010000100011110111101101010110111110100100111122112212211212121122221111122122211221212221111222122111121211122221211111111111111", "positions_angstrom": [[2.121, 7.28, 5.093], [5.576, 8.257, 9.636], [10.264, 1.556, 7.828], [7.79, 3.039, 12.23], [2.691, 8.242, 7.582], [8.355, 8.876, 6.647], [4.831, 10.38, 5.976], [0.05, 10.174, 5.867], [5.832, 4.379, 16.916], [6.27, 8.581, 8.215], [0.687, 0.964, 6.604], [4.082, 7.585, 9.676], [1.056, 2.609, 10.023], [10.127, 7.461, 5.464], [2.873, 7.634, 10.744], [0.096, 8.623, 7.88], [5.405, 4.219, 6.242], [6.206, 5.498, 9.889], [1.073, 3.748, 7.432], [0.381, 2.865, 8.587], [3.674, 9.359, 5.398], [9.231, 4.994, 9.796], [3.021, 3.514, 5.57], [10.456, 7.803, 12.067], [0.8, 4.905, 5.109], [6.365, 3.822, 12.519], [3.121, 5.367, 14.114], [2.221, 0.89, 15.031], [0.868, 6.426, 5.676], [5.75, 4.718, 11.239], [1.425, 3.586, 5.857], [3.498, 0.993, 8.199], [4.831, 1.484, 5.502], [4.603, 10.494, 7.569], [10.02, 4.51, 11.146], [6.742, 6.724, 6.485], [9.913, 8.779, 6.417], [4.023, 2.496, 7.801], [3.41, 0.664, 9.769], [2.662, 10.486, 16.34], [8.5, 0.683, 13.311], [9.625, 6.544, 9.679], [6.857, 8.356, 6.729], [2.928, 9.106, 11.387], [2.0, 3.877, 12.05], [9.61, 3.842, 8.761], [6.433, 7.083, 10.391], [1.055, 6.288, 7.295], [4.978, 1.424, 13.746], [0.06, 7.084, 13.548], [1.317, 7.613, 8.185], [2.192, 5.284, 12.835], [0.813, 2.128, 5.454], [2.753, 6.418, 11.756], [2.126, 0.716, 7.347], [5.597, 10.394, 14.147], [1.781, 10.312, 13.909], [6.137, 9.443, 5.733], [7.638, 4.892, 9.607], [1.465, 7.509, 9.826], [3.98, 10.343, 11.061], [3.561, 1.697, 14.576], [4.66, 6.867, 16.461], [5.452, 5.758, 6.856], [8.883, 2.246, 13.178], [3.242, 7.932, 6.064], [4.287, 6.706, 6.249], [5.431, 9.593, 10.572], [4.372, 2.923, 6.258], [5.309, 5.519, 8.462], [0.601, 3.326, 11.442], [0.656, 5.605, 13.276], [4.036, 10.139, 19.23], [8.307, 7.396, 16.148], [2.482, 3.511, 20.886], [4.233, 4.925, 21.372], [7.181, 3.672, 15.625], [9.399, 5.363, 18.37], [4.232, 10.172, 21.386], [5.987, 6.037, 21.092], [2.832, 6.651, 15.751], [9.481, 3.507, 20.89], [0.732, 4.922, 21.372], [2.32, 0.228, 18.232], [4.041, 4.851, 19.196], [2.482, 0.785, 21.09], [9.501, 9.38, 18.425], [4.231, 8.798, 22.857], [10.031, 2.223, 16.686], [7.728, 3.55, 22.845], [5.224, 8.867, 15.389], [8.072, 2.492, 17.108], [9.483, 2.256, 22.474], [2.482, 8.759, 20.902], [4.229, 3.553, 22.843], [0.734, 10.171, 21.386], [1.05, 1.912, 15.412], [7.63, 5.11, 19.217], [0.988, 5.64, 19.251], [2.289, 7.459, 19.186], [4.319, 7.467, 19.051], [7.734, 4.923, 21.375], [0.732, 6.357, 22.903], [7.694, 9.91, 19.219], [4.233, 1.114, 22.902], [5.98, 3.513, 20.888], [5.98, 8.76, 20.902], [6.69, 4.736, 13.829], [10.496, 0.641, 17.818], [0.733, 1.113, 22.904], [0.735, 3.551, 22.843], [6.086, 2.167, 14.934], [2.483, 7.504, 22.481], [8.513, 5.363, 16.548], [7.738, 6.357, 22.906], [9.482, 0.78, 21.094], [5.985, 0.785, 21.092], [6.782, 7.816, 14.916], [1.195, 7.748, 14.504], [5.218, 2.737, 12.74], [0.11, 3.724, 17.843], [9.484, 6.035, 21.088], [9.481, 8.756, 20.901], [4.232, 6.358, 22.901], [5.536, 5.888, 18.128], [7.731, 10.17, 21.388], [5.983, 2.261, 22.473], [8.835, 9.295, 16.553], [2.25, 4.054, 18.513], [2.464, 2.132, 18.306], [6.812, 7.474, 17.85], [2.483, 2.261, 22.471], [2.505, 4.951, 16.819], [2.481, 6.037, 21.087], [9.578, 7.339, 18.01], [5.582, 9.882, 17.018], [5.807, 9.021, 18.747], [7.733, 1.112, 22.907], [9.484, 7.503, 22.481], [0.733, 8.798, 22.857], [5.984, 7.506, 22.483], [3.536, 8.286, 14.549], [7.728, 8.797, 22.859], [9.172, 7.098, 14.32], [7.581, 0.435, 15.671], [10.283, 10.01, 12.814], [7.049, 9.914, 12.286], [8.988, 2.883, 14.693], [4.218, 0.668, 12.344], [10.488, 7.276, 10.645], [6.897, 2.588, 18.994], [4.034, 3.707, 15.569], [2.088, 7.726, 17.309], [7.054, 6.958, 12.855], [1.006, 9.341, 19.192], [10.346, 2.288, 12.414], [2.191, 8.89, 14.195]]}, "structure_after_r2SCAN": {"cell_angstrom": [10.5, 10.5, 28.0], "elements": "O Si O O O O Si O O O Si O O O Si O O Si O Si O Si O O O Si O Si Si O Si Si O O O O Si O O O O O Si O O O O O Si Si Si Si O O O O O O O O Si O O Si Si Si O O Si O Si O O Hf O Hf Hf Hf Hf O Hf O Hf Hf O O Hf O Hf O Hf O Hf O O Hf O O O Hf O Hf O O O O O O O O O O Hf O O O O O O O O O O O Hf Hf Hf O Hf O O Hf O O O O Hf O Hf O Hf O O O Ag Ag Ag O O Be Ag Ag O Ag O O Be", "tags": "0101000010011010010001010111010000100011110111101101010110111110100100111122112212211212121122221111122122211221212221111222122111121211122221211111111111111", "positions_angstrom": [[2.121, 7.28, 5.093], [5.548, 8.321, 9.639], [10.264, 1.556, 7.828], [7.727, 3.29, 12.13], [2.691, 8.242, 7.582], [8.355, 8.876, 6.647], [4.831, 10.38, 5.976], [0.05, 10.174, 5.867], [5.554, 4.789, 16.803], [6.27, 8.581, 8.215], [0.687, 0.964, 6.604], [4.073, 7.608, 9.675], [1.041, 2.65, 10.034], [10.127, 7.461, 5.464], [2.847, 7.666, 10.725], [0.096, 8.623, 7.88], [5.405, 4.219, 6.242], [6.203, 5.571, 9.86], [1.073, 3.748, 7.432], [0.381, 2.865, 8.587], [3.674, 9.359, 5.398], [9.234, 5.04, 9.713], [3.021, 3.514, 5.57], [10.284, 7.877, 11.926], [0.8, 4.905, 5.109], [6.252, 3.958, 12.418], [3.049, 5.57, 14.092], [1.915, 1.181, 14.814], [0.868, 6.426, 5.676], [5.629, 4.821, 11.148], [1.425, 3.586, 5.857], [3.498, 0.993, 8.199], [4.831, 1.484, 5.502], [4.603, 10.494, 7.569], [10.092, 4.655, 11.048], [6.742, 6.724, 6.485], [9.913, 8.779, 6.417], [4.023, 2.496, 7.801], [3.342, 0.682, 9.747], [2.317, 10.815, 16.155], [8.347, 0.967, 13.354], [9.629, 6.578, 9.502], [6.857, 8.356, 6.729], [2.867, 9.136, 11.36], [1.953, 3.952, 12.092], [9.579, 3.82, 8.738], [6.442, 7.154, 10.36], [1.055, 6.288, 7.295], [4.775, 1.631, 13.661], [-0.082, 7.215, 13.426], [1.317, 7.613, 8.185], [2.117, 5.384, 12.834], [0.813, 2.128, 5.454], [2.698, 6.443, 11.704], [2.126, 0.716, 7.347], [5.494, 10.674, 14.076], [1.441, 10.591, 13.713], [6.137, 9.443, 5.733], [7.634, 4.954, 9.612], [1.447, 7.536, 9.807], [3.899, 10.388, 11.056], [3.298, 1.938, 14.376], [4.404, 7.241, 16.307], [5.452, 5.758, 6.856], [8.762, 2.504, 13.138], [3.242, 7.932, 6.064], [4.287, 6.706, 6.249], [5.36, 9.658, 10.563], [4.372, 2.923, 6.258], [5.309, 5.519, 8.462], [0.58, 3.419, 11.429], [0.573, 5.745, 13.246], [3.692, 10.592, 19.03], [8.092, 7.722, 15.986], [2.127, 4.018, 20.683], [3.877, 5.432, 21.169], [6.873, 3.998, 15.542], [9.087, 5.741, 18.246], [3.877, 10.68, 21.183], [5.631, 6.544, 20.889], [2.597, 6.986, 15.585], [9.126, 4.015, 20.687], [0.377, 5.43, 21.169], [1.976, 0.644, 18.018], [3.692, 5.349, 19.014], [2.126, 1.292, 20.887], [9.187, 9.775, 18.242], [3.876, 9.306, 22.654], [9.784, 2.632, 16.505], [7.373, 4.057, 22.642], [5.023, 9.113, 15.275], [7.819, 2.843, 16.993], [9.128, 2.764, 22.271], [2.126, 9.266, 20.699], [3.873, 4.06, 22.64], [0.378, 10.678, 21.183], [0.789, 2.253, 15.217], [7.248, 5.589, 19.026], [0.649, 6.063, 19.075], [2.006, 7.893, 18.995], [4.035, 7.928, 18.868], [7.379, 5.43, 21.173], [0.376, 6.864, 22.7], [7.367, 10.371, 19.004], [3.877, 1.621, 22.7], [5.624, 4.02, 20.685], [5.624, 9.268, 20.7], [6.478, 4.934, 13.696], [10.192, 1.047, 17.649], [0.378, 1.62, 22.701], [0.38, 4.059, 22.64], [5.74, 2.507, 14.896], [2.127, 8.011, 22.278], [8.231, 5.695, 16.431], [7.382, 6.864, 22.703], [9.127, 1.287, 20.892], [5.629, 1.293, 20.889], [6.599, 8.093, 14.718], [1.04, 7.994, 14.297], [5.184, 2.785, 12.55], [-0.181, 4.118, 17.695], [9.128, 6.542, 20.885], [9.125, 9.264, 20.698], [3.877, 6.866, 22.698], [5.288, 6.306, 18.018], [7.376, 10.678, 21.185], [5.627, 2.768, 22.27], [8.649, 9.617, 16.345], [1.914, 4.466, 18.354], [2.156, 2.549, 18.101], [6.51, 7.94, 17.623], [2.128, 2.769, 22.269], [2.188, 5.319, 16.649], [2.126, 6.545, 20.884], [9.245, 7.701, 17.894], [5.217, 10.299, 16.817], [5.48, 9.478, 18.548], [7.377, 1.619, 22.704], [9.128, 8.011, 22.278], [0.377, 9.306, 22.654], [5.629, 8.013, 22.28], [3.339, 8.661, 14.376], [7.372, 9.304, 22.656], [9.041, 7.265, 14.22], [7.321, 0.794, 15.69], [9.863, 10.057, 12.696], [6.988, 10.002, 12.382], [8.763, 3.242, 14.607], [4.013, 0.77, 12.307], [10.424, 7.315, 10.532], [6.54, 3.031, 18.812], [3.655, 3.793, 15.68], [1.804, 8.049, 17.112], [6.936, 7.097, 12.751], [0.685, 9.706, 18.952], [10.232, 2.463, 12.396], [1.971, 9.201, 13.987]]}, "run_times": ["melt and quench of 2 cells with the learned potential PET-MAD, 64 runs (157 atoms): 2,013 to 5,368 s each on 4 vCPUs (AMD EPYC, Intel Xeon).", "r²SCAN relaxation, 124 runs (157 atoms): 107 to 749 s each on 16 vCPUs (AMD EPYC, Intel Xeon).", "HSE06 single point, 4 runs (157 atoms): 592 to 692 s each on 16 vCPUs (AMD EPYC)."]}